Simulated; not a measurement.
{"formula": "NaZnPO4", "space_group": "P2_1/c", "property": "band gap under pressure", "method": {"name": "r²SCAN, from cells of slightly less and more volume with the shape and atoms relaxed, at 0 K", "program": "dft", "known_error": "In our tests of r²SCAN on nine mostly stiff crystals without moments, the gap's dE/d ln V was on average 1.0 eV from the measured one and its dE/dP 7 meV per GPa, though a soft crystal's error per GPa can be many times that."}, "notes": ["The remaining notes are on the crystal's structure and ground state.", "The gap in r²SCAN is typically 20 to 30% too narrow, by our tests."], "structure": {"cell": {"a": 5.201, "b": 9.957, "c": 8.991, "beta": 124.95}, "sites": [["Na", "4e", 0.2007, 0.1164, 0.4841], ["Zn", "4e", 0.3019, 0.6699, 0.5068], ["P", "4e", 0.4202, 0.0983, 0.2195], ["O", "4e", 0.1126, 0.1265, 0.202], ["O", "4e", 0.3055, 0.6441, 0.087], ["O", "4e", 0.4164, 0.1745, 0.0701], ["O", "4e", 0.4724, 0.553, 0.714]], "relaxed_in": "r²SCAN", "starting_structure": "a calculated one from the Materials Project"}, "values": {"gap_slope_with_pressure_meV_per_GPa": 53.6, "gap_slope_with_log_volume_eV": -2.73, "least_direct_gap_slope_with_log_volume_eV": -3.03, "hydrostatic_bulk_modulus_GPa": 51.0}, "ground_state": {"method": "r²SCAN", "program": "dft", "energy_above_hull_meV_per_atom": 0, "band_gap_eV": 4.58, "magnetic_order": "none"}, "notes_on_the_results": {"notes": ["With 2% less and more volume (steps of 0.02 in ln V), and the shape and atoms relaxed, the pressure changes by +1.09 and −0.95 GPa, which is a bulk modulus of 51.0 GPa. Each 1% of volume changes a by 0.36%, b by 0.51% and c by 0.21%, and the angles too.", "The r²SCAN gap changes by +55 meV when squeezed and by −55 meV when stretched, so dE/d ln V is −2.73 eV and dE/dP is 53.6 meV per GPa.", "The least direct gap changes by +60 meV when squeezed and by −61 meV when stretched, so its dE/d ln V is −3.03 eV and its dE/dP is 59.3 meV per GPa."]}, "run_times": {"this_property": ["r²SCAN relaxation in a fixed cell, 9 runs (28 atoms, 108 k-points): from 18 s (2 steps) to 37 s (6 steps) on 16 vCPUs (AMD EPYC), summing to 4.1 min.", "r²SCAN single point with band energies, 3 runs (28 atoms, bands at 35 k-points): from 11 s (24 k-points) to 12 s (36 k-points) on 16 vCPUs (AMD EPYC), summing to 34 s.", "Together these used 75 vCPU-minutes."]}}